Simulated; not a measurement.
{"formula": "CsMnAs", "space_group": "P4/nmm", "property": "magnetic ordering temperature, exchange couplings and magnons", "method": {"name": "r²SCAN linear response, with a classical Monte Carlo", "program": "The DFT code and UppASD 6.0.2"}, "notes": ["The spins are turned slightly, with all the electrons free to relax, and the energy is mapped on E = −Σ J e·e over pairs of unit vectors, so a positive J favours parallel spins.", "The magnons are from linear spin-wave theory without anisotropy.", "The Curie–Weiss temperature is much rougher than an ordering temperature, and can have the wrong sign where couplings compete.", "A coupling's neighbours are the number of such pairs that an atom of its first site has, on average.", "With the same couplings, quantum spins S would have mean-field and Curie–Weiss temperatures (S + 1)/S times as large as these classical ones.", "The remaining notes are on the crystal's structure and ground state.", "Without a U, the gap in r²SCAN+rVV10 of a compound with moments on an open d shell can be several times too narrow.", "r²SCAN+rVV10 can choose the wrong magnetic order, or give one to a crystal that really has none."], "caution": "Some of these results are doubtful; see the notes after them.", "values": {"neel_temperature_K": 322, "mean_field_temperature_K": 907, "curie_weiss_temperature_K": -1680, "model_keeps_the_order": true, "magnon_bandwidth_meV": 101, "fastest_magnon_speed_km_per_s": 31, "slowest_magnon_speed_km_per_s": 9.5, "mean_spins_with_what_they_induce_μB": {"Mn": 4.66}, "chief_couplings": [{"pair": "Mn–Mn", "distance_Å": 3.1, "neighbours": 4, "spins": "opposed", "J_meV": -82.7}, {"pair": "Mn–Mn", "distance_Å": 4.39, "neighbours": 4, "spins": "parallel", "J_meV": -24.5}, {"pair": "Mn–Mn", "distance_Å": 8.78, "neighbours": 2, "spins": "opposed", "J_meV": -0.7}, {"pair": "Mn–Mn", "distance_Å": 8.78, "neighbours": 4, "spins": "parallel", "J_meV": -0.2}]}, "structure": {"origin_choice": 2, "cell": {"a": 4.388, "c": 8.78}, "sites": [["Cs", "2c", 0.25, 0.25, 0.3536], ["Mn", "2a", 0.75, 0.25, 0], ["As", "2c", 0.25, 0.25, 0.8412]], "relaxed_in": "r²SCAN+rVV10", "starting_structure": "a calculated one from the Materials Project"}, "ground_state": {"method": "r²SCAN+rVV10", "program": "dft", "energy_above_hull_meV_per_atom": 0, "magnetic_order": "antiferromagnetic"}, "notes_on_the_results": {"notes": ["In this calculation it is an insulator.", "All of one atom's couplings add up to: Mn +234 meV. In such a sum each counts as positive where it favours this order. The model fades them out between 7 and 14 Å, and each sum is of the faded ones, though the chief couplings are given whole. In the model, parallel spins lie 334 meV per spin above this order, with the structure held.", "In the model this order is stable against every small turn, so no spiral, canting or other order lies lower.", "In one direction its order has next to no stiffness, since its layers or chains are hardly coupled or since couplings cancel, and a lone layer or chain of such spins never quite orders. So the Monte Carlo's figure is only an estimate: the temperature at which the order spreads across the finite sample that was simulated, or across one of its layers. Whether and where the real crystal orders would depend on its anisotropy and on quantum fluctuations, which are left out.", "The response is on a k-mesh of 50 points, with a smearing of 0.05 eV.", "For Cr, Mn, Fe and Ni, r²SCAN's couplings are usually too strong (judging by Alaei et al., arXiv:2504.15764). Classical spins order too low, which partly hides that in the temperature."]}, "run_times": {"this_property": ["r²SCAN single point (12 atoms, 50 k-points, spin-polarised, light settings): 13 s on 4 vCPUs (AMD EPYC).", "r²SCAN single point with exchange couplings (12 atoms, 50 k-points, spin-polarised): 3.4 min on 16 vCPUs (Intel Xeon).", "UppASD, classical Heisenberg Monte Carlo temperature scan with the model's ground state and spin waves (4 spins and 284 couplings per cell, supercells of some thousands of spins): 7.0 min on 2 vCPUs (AMD EPYC).", "Together these used 70 vCPU-minutes."]}}